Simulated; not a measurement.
{"formula": "Ti8C3N3S2", "space_group": "P-3m1", "property": "plasma frequency and Fermi velocity", "method": {"name": "r²SCAN", "program": "The DFT code and BoltzTraP2 26.3.1", "known_error": "In our tests on 28 metals, its plasma frequencies missed the measured ones by 13% in the median and were mostly too high, most of all in the magnets Fe and FeSn, at 1.7 and 2.6 times the measured."}, "notes": ["BoltzTraP2 interpolated the bands from 1072 irreducible k-points. The sums over the Fermi surface are at 300 K, without spin–orbit coupling. The plasma frequency is Drude's, unscreened. All electrons are taken to have one mean free path λ, which isn't calculated. Correlations that make electrons heavier are left out."], "structure": {"cell": {"a": 3.108, "c": 21.03}, "sites": [["Ti", "2c", 0, 0, 0.1702], ["Ti", "2c", 0, 0, 0.3342], ["Ti", "2d", "1/3", "2/3", 0.0569], ["Ti", "2d", "1/3", "2/3", 0.441], ["C", "1a", 0, 0, 0], ["C", "2d", "1/3", "2/3", 0.8806], ["N", "1b", 0, 0, 0.5], ["N", "2d", "1/3", "2/3", 0.6131], ["S", "2d", "1/3", "2/3", 0.2533]], "relaxed_in": "r²SCAN", "starting_structure": "a calculated one from the Open Quantum Materials Database"}, "values": {"plasma_frequency_eV": 2.73, "rms_fermi_velocity_1e5_m_per_s": 3.26, "resistivity_times_mean_free_path_1e-16_ohm_m2": 23.8, "lowest_plasma_frequency_eV": 2.32, "highest_plasma_frequency_eV": 2.91, "resistivity_times_mean_free_path_along_best_axis_1e-16_ohm_m2": 21.2, "resistivity_times_mean_free_path_along_worst_axis_1e-16_ohm_m2": 31.3}, "ground_state": {"method": "r²SCAN", "program": "dft", "energy_above_hull_meV_per_atom": 73, "magnetic_order": "none"}, "notes_on_the_results": {"notes": ["The plasma frequency is 2.91 eV in the ab plane and 2.32 along c, with a root mean square of 2.73. On their own k-mesh, these sums have 0.29 states per eV and atom at the Fermi level.", "The resistivity times λ is 21.2 × 10⁻¹⁶ Ω m² in the ab plane and 31.3 along c, with a harmonic mean of 23.8."]}, "run_times": {"this_property": ["r²SCAN single point with band energies, 7 runs (16 atoms, 338 k-points): from 8 s (bands at 54 k-points) to 31 s (bands at 181 k-points) on 16 vCPUs (AMD EPYC), summing to 2.4 min.", "BoltzTraP2, band interpolation and Boltzmann transport, 4 runs (16 atoms, 9 bands): from 3 s (54 irreducible k-points) to 9 s (1,072 irreducible k-points) on 4 vCPUs (Intel Xeon), summing to 18 s.", "Together these used 40 vCPU-minutes."]}}